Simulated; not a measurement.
{"series": "Ions by the loss of NHtBu from SiHₙ(NHtBu), in the gas", "what_changes": "the number of H ligands, n", "about": "These values are gathered from the members' own records, and the series may have further members that aren't given here. A pair of members is compared in the methods that have both. The methods disagree on it if two put it in opposite orders, each by more than any stated margin, and it's otherwise too close to tell if one is within that margin. Signs are counted likewise. A percentage is null where the mean size is within the margin. Agreement between methods doesn't show that they're right.", "quantities": [{"quantity": "the threshold at 0 K of dissociative attachment, with the electron on what is lost, in eV", "methods_and_checks": ["A threshold is the least energy that an electron has to bring for the parts at rest, with no barrier or resonance calculated, and a negative one means that the step gives out energy. Single points in PySCF, in a triple-zeta basis with diffuse functions (quadruple zeta for CCSD(T)), on ωB97X-D3(BJ) structures, with a shared spin–orbit shift and, unless the value is vertical, zero-point energy. A member may never have been made. Each ion has the lowest form that any start reached. Other isomers weren't searched for, and may lie lower. Thresholds of attachment aren't checked against measurements."], "members": [{"member": "e⁻ + Si(NHtBu) → Si + NHtBu⁻", "ωB97M-V": 3.47, "PBE0-D3(BJ)": 3.53, "r²SCAN-D4": 3.44, "B2GP-PLYP-D3(BJ)": 3.46, "CCSD(T)": 3.36}, {"member": "e⁻ + SiH(NHtBu) → SiH + NHtBu⁻", "ωB97M-V": 3.64, "PBE0-D3(BJ)": 3.61, "r²SCAN-D4": 3.51, "B2GP-PLYP-D3(BJ)": 3.59, "CCSD(T)": 3.53}, {"member": "e⁻ + SiH2(NHtBu) → SiH2 + NHtBu⁻", "ωB97M-V": 2.38, "PBE0-D3(BJ)": 2.73, "r²SCAN-D4": 2.74, "B2GP-PLYP-D3(BJ)": 2.58, "CCSD(T)": 2.39}, {"member": "e⁻ + SiH3(NHtBu) → SiH3 + NHtBu⁻", "ωB97M-V": 3.42, "PBE0-D3(BJ)": 3.3, "r²SCAN-D4": 3.14, "B2GP-PLYP-D3(BJ)": 3.36, "CCSD(T)": 3.3}], "agreement": {"margin": 0.05, "all methods": {"on_each_member's_sign": {"agree": 4, "disagree": 0}, "on_each_pair's_order": {"agree": 5, "disagree": 0, "too_close_to_tell": 1}}, "PBE0-D3(BJ) against ωB97M-V": {"on_each_member's_sign": {"agree": 4, "disagree": 0}, "on_each_pair's_order": {"agree": 5, "disagree": 0, "too_close_to_tell": 1}, "mean_difference": 0.065, "mean_absolute_difference_as_percent_of_the_mean_size": 4.3, "mean_absolute_difference_in_changes_between_members_as_percent_of_their_mean_size": 39.2}, "r²SCAN-D4 against ωB97M-V": {"on_each_member's_sign": {"agree": 4, "disagree": 0}, "on_each_pair's_order": {"agree": 5, "disagree": 0, "too_close_to_tell": 1}, "mean_difference": -0.02, "mean_absolute_difference_as_percent_of_the_mean_size": 6.2, "mean_absolute_difference_in_changes_between_members_as_percent_of_their_mean_size": 52.7}, "B2GP-PLYP-D3(BJ) against ωB97M-V": {"on_each_member's_sign": {"agree": 4, "disagree": 0}, "on_each_pair's_order": {"agree": 5, "disagree": 0, "too_close_to_tell": 1}, "mean_difference": 0.02, "mean_absolute_difference_as_percent_of_the_mean_size": 2.5, "mean_absolute_difference_in_changes_between_members_as_percent_of_their_mean_size": 21.4}, "CCSD(T) against ωB97M-V": {"on_each_member's_sign": {"agree": 4, "disagree": 0}, "on_each_pair's_order": {"agree": 5, "disagree": 0, "too_close_to_tell": 1}, "mean_difference": -0.0825, "mean_absolute_difference_as_percent_of_the_mean_size": 2.7, "mean_absolute_difference_in_changes_between_members_as_percent_of_their_mean_size": 10.2}}}, {"quantity": "the threshold at 0 K of dissociative ionisation, in eV", "methods_and_checks": ["A threshold is the least energy that an electron has to bring for the parts at rest, with no barrier or resonance calculated, and a negative one means that the step gives out energy. Single points in PySCF, in a triple-zeta basis with diffuse functions (quadruple zeta for CCSD(T)), on ωB97X-D3(BJ) structures, with a shared spin–orbit shift and, unless the value is vertical, zero-point energy. A member may never have been made. Each ion has the lowest form that any start reached. Other isomers weren't searched for, and may lie lower. The check that follows covers only the members that are marked as within it. On 16 measured thresholds of dissociative ionisation (of halomethanes, three hydrides and three carbonyls), ωB97M-V is off by a mean of 0.25 eV (2.1%), which passes the limit of 3% that was set beforehand, as do its trends."], "members": [{"member": "e⁻ + Si(NHtBu) → Si⁺ + NHtBu + 2 e⁻", "ωB97M-V": 12.1, "PBE0-D3(BJ)": 12.33, "r²SCAN-D4": 12.37, "B2GP-PLYP-D3(BJ)": 12.18, "CCSD(T)": 12.29}, {"member": "e⁻ + SiH(NHtBu) → SiH⁺ + NHtBu + 2 e⁻", "ωB97M-V": 12.1, "PBE0-D3(BJ)": 12.29, "r²SCAN-D4": 12.34, "B2GP-PLYP-D3(BJ)": 12.18, "CCSD(T)": 12.26}, {"member": "e⁻ + SiH2(NHtBu) → SiH2⁺ + NHtBu + 2 e⁻", "ωB97M-V": 12.16, "PBE0-D3(BJ)": 12.27, "r²SCAN-D4": 12.25, "B2GP-PLYP-D3(BJ)": 12.2, "CCSD(T)": 12.31}, {"member": "e⁻ + SiH3(NHtBu) → SiH3⁺ + NHtBu + 2 e⁻", "ωB97M-V": 12.13, "PBE0-D3(BJ)": 12.13, "r²SCAN-D4": 12.11, "B2GP-PLYP-D3(BJ)": 12.1, "CCSD(T)": 12.21}], "agreement": {"margin": 0.05, "all methods": {"on_each_member's_sign": {"agree": 4, "disagree": 0}, "on_each_pair's_order": {"agree": 0, "disagree": 2, "too_close_to_tell": 4}}, "PBE0-D3(BJ) against ωB97M-V": {"on_each_member's_sign": {"agree": 4, "disagree": 0}, "on_each_pair's_order": {"agree": 0, "disagree": 1, "too_close_to_tell": 5}, "mean_difference": 0.132, "mean_absolute_difference_as_percent_of_the_mean_size": 1.1, "mean_absolute_difference_in_changes_between_members_as_percent_of_their_mean_size": null}, "r²SCAN-D4 against ωB97M-V": {"on_each_member's_sign": {"agree": 4, "disagree": 0}, "on_each_pair's_order": {"agree": 0, "disagree": 2, "too_close_to_tell": 4}, "mean_difference": 0.145, "mean_absolute_difference_as_percent_of_the_mean_size": 1.3, "mean_absolute_difference_in_changes_between_members_as_percent_of_their_mean_size": null}, "B2GP-PLYP-D3(BJ) against ωB97M-V": {"on_each_member's_sign": {"agree": 4, "disagree": 0}, "on_each_pair's_order": {"agree": 0, "disagree": 0, "too_close_to_tell": 6}, "mean_difference": 0.0425, "mean_absolute_difference_as_percent_of_the_mean_size": 0.5, "mean_absolute_difference_in_changes_between_members_as_percent_of_their_mean_size": null}, "CCSD(T) against ωB97M-V": {"on_each_member's_sign": {"agree": 4, "disagree": 0}, "on_each_pair's_order": {"agree": 0, "disagree": 0, "too_close_to_tell": 6}, "mean_difference": 0.145, "mean_absolute_difference_as_percent_of_the_mean_size": 1.2, "mean_absolute_difference_in_changes_between_members_as_percent_of_their_mean_size": null}}}, {"quantity": "the threshold at 0 K of dissociative attachment, with the electron on what remains, in eV", "methods_and_checks": ["A threshold is the least energy that an electron has to bring for the parts at rest, with no barrier or resonance calculated, and a negative one means that the step gives out energy. Single points in PySCF, in a triple-zeta basis with diffuse functions (quadruple zeta for CCSD(T)), on ωB97X-D3(BJ) structures, with a shared spin–orbit shift and, unless the value is vertical, zero-point energy. A member may never have been made. Each ion has the lowest form that any start reached. Other isomers weren't searched for, and may lie lower. Thresholds of attachment aren't checked against measurements."], "members": [{"member": "e⁻ + Si(NHtBu) → Si⁻ + NHtBu", "ωB97M-V": 2.93, "PBE0-D3(BJ)": 2.69, "r²SCAN-D4": 2.55, "B2GP-PLYP-D3(BJ)": 2.93, "CCSD(T)": 2.77}, {"member": "e⁻ + SiH(NHtBu) → SiH⁻ + NHtBu", "ωB97M-V": 3.25, "PBE0-D3(BJ)": 2.87, "r²SCAN-D4": 2.68, "B2GP-PLYP-D3(BJ)": 3.17, "CCSD(T)": 3.1}, {"member": "e⁻ + SiH2(NHtBu) → SiH2⁻ + NHtBu", "ωB97M-V": 2.14, "PBE0-D3(BJ)": 2.1, "r²SCAN-D4": 2.0, "B2GP-PLYP-D3(BJ)": 2.28, "CCSD(T)": 2.14}, {"member": "e⁻ + SiH3(NHtBu) → SiH3⁻ + NHtBu", "ωB97M-V": 2.7, "PBE0-D3(BJ)": 2.6, "r²SCAN-D4": 2.5, "B2GP-PLYP-D3(BJ)": 2.84, "CCSD(T)": 2.74}], "agreement": {"margin": 0.05, "all methods": {"on_each_member's_sign": {"agree": 4, "disagree": 0}, "on_each_pair's_order": {"agree": 5, "disagree": 0, "too_close_to_tell": 1}}, "PBE0-D3(BJ) against ωB97M-V": {"on_each_member's_sign": {"agree": 4, "disagree": 0}, "on_each_pair's_order": {"agree": 6, "disagree": 0}, "mean_difference": -0.19, "mean_absolute_difference_as_percent_of_the_mean_size": 6.9, "mean_absolute_difference_in_changes_between_members_as_percent_of_their_mean_size": 32.6}, "r²SCAN-D4 against ωB97M-V": {"on_each_member's_sign": {"agree": 4, "disagree": 0}, "on_each_pair's_order": {"agree": 5, "disagree": 0, "too_close_to_tell": 1}, "mean_difference": -0.323, "mean_absolute_difference_as_percent_of_the_mean_size": 11.7, "mean_absolute_difference_in_changes_between_members_as_percent_of_their_mean_size": 41.3}, "B2GP-PLYP-D3(BJ) against ωB97M-V": {"on_each_member's_sign": {"agree": 4, "disagree": 0}, "on_each_pair's_order": {"agree": 6, "disagree": 0}, "mean_difference": 0.05, "mean_absolute_difference_as_percent_of_the_mean_size": 3.3, "mean_absolute_difference_in_changes_between_members_as_percent_of_their_mean_size": 22.5}, "CCSD(T) against ωB97M-V": {"on_each_member's_sign": {"agree": 4, "disagree": 0}, "on_each_pair's_order": {"agree": 5, "disagree": 0, "too_close_to_tell": 1}, "mean_difference": -0.0675, "mean_absolute_difference_as_percent_of_the_mean_size": 3.2, "mean_absolute_difference_in_changes_between_members_as_percent_of_their_mean_size": 21.1}}}]}